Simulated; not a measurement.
{"formula": "Cs2(C6HO4Cl2)2(C6H2O4Cl2)·6H2O", "space_group": "P-1", "property": "refractive index and optical absorption", "method": {"name": "r²SCAN+rVV10 by independent particles, moved to HSE06's gap, without excitons, local fields, phonons or spin–orbit coupling", "program": "dft", "known_error": "In our tests on 54 crystals with direct gaps over 1.2 eV, it missed the refractive index measured below the gap by 3% on average, while Abbe numbers were about a quarter too high, and absorption near the edge was often only half the measured."}, "notes": ["Local fields, which are strong in a molecule or a molecular ion, would lower the index most along its bonds, and can halve the birefringence, though they hardly changed a carbonate's.", "The onsets share the error of HSE06's gap. In our tests on 150 semiconductors to which it gave 1 to 4 eV, HSE06 missed the measured gap by 0.3 eV on average, and was up to about 1 eV too narrow in ionic ones.", "The remaining notes are on the crystal's structure and ground state.", "The gap in r²SCAN+rVV10 is typically 20 to 30% too narrow, by our tests."], "caution": "The crystal's structure or ground state is in some doubt; see the notes after the results.", "values": {"refractive_index_at_long_wavelengths": 1.96, "electronic_permittivity": 3.85, "refractive_index_at_589_nm": 2.6, "refractive_index_at_589_nm_by_polarisation": {"at 61° from b": 2.26, "at 24° from a": 2.3, "at 24° from c": 3.17}, "birefringence_at_long_wavelengths": 0.241, "birefringence_at_589_nm": 0.904, "abbe_number": null, "onset_of_direct_absorption_at_1_per_μm_eV": 2.04, "onset_above_band_gap_eV": 0.0, "onset_of_direct_absorption_at_10_per_μm_eV": 2.06, "direct_absorption_at_589_nm_per_μm": 14, "efficiency_of_an_ideal_solar_cell_0.5_μm_thick_by_direct_absorption_percent": 22.0}, "structure": {"cell": {"a": 9.255, "b": 9.235, "c": 9.508, "alpha": 93.36, "beta": 97.75, "gamma": 118.62}, "sites": [["Cs", "2i", 0.1714, 0.2627, 0.0512], ["H", "2i", 0.0087, 0.6635, 0.4561], ["H", "2i", 0.0449, 0.9454, 0.6909], ["H", "2i", 0.0872, 0.2168, 0.4182], ["H", "2i", 0.1582, 0.4851, 0.5151], ["H", "2i", 0.1471, 0.0396, 0.4056], ["H", "2i", 0.2337, 0.4019, 0.7056], ["H", "2i", 0.3691, 0.5559, 0.817], ["H", "2i", 0.4326, 0.3664, 0.7957], ["C", "2i", 0.3194, 0.7922, 0.1636], ["C", "2i", 0.3221, 0.9451, 0.1402], ["C", "2i", 0.3356, 0.9847, 0.4688], ["C", "2i", 0.3576, 0.8365, 0.4936], ["C", "2i", 0.3625, 0.9143, 0.8147], ["C", "2i", 0.3676, 0.0679, 0.8008], ["C", "2i", 0.4624, 0.7793, 0.1832], ["C", "2i", 0.475, 0.1387, 0.476], ["C", "2i", 0.4934, 0.1016, 0.1496], ["O", "2i", 0.0756, 0.1268, 0.3479], ["O", "2i", 0.1088, 0.3723, 0.5405], ["O", "2i", 0.1807, 0.9489, 0.4432], ["O", "2i", 0.1953, 0.9576, 0.1131], ["O", "2i", 0.2304, 0.6996, 0.485], ["O", "2i", 0.2439, 0.0895, 0.7766], ["O", "2i", 0.3134, 0.4339, 0.7967], ["O", "2i", 0.4552, 0.6363, 0.1917], ["O", "2i", 0.4926, 0.2318, 0.1247], ["Cl", "2i", 0.1266, 0.6189, 0.1532], ["Cl", "2i", 0.1701, 0.7366, 0.7952], ["Cl", "2i", 0.4564, 0.3124, 0.4527]], "relaxed_in": "r²SCAN+rVV10", "starting_structure": "a measured one from the Crystallography Open Database"}, "ground_state": {"method": "r²SCAN+rVV10", "program": "dft", "energy_above_hull_meV_per_atom": 219, "magnetic_order": "none"}, "notes_on_the_results": {"notes": ["Every transition is moved up by 0.62 eV, which makes the least direct gap 2.04 eV, as in HSE06. That is also its band gap.", "The transition across r²SCAN+rVV10's least direct gap, at Γ, is weak: its Kane energy 2|p|²/m is 0.36 eV, as a mean over polarisations. The first transition at that point whose mean Kane energy is 1 eV or more lies 1.60 eV higher. But absorption is strong just above that gap, so the transition across the least direct gap doesn't describe the edge.", "Some polarisation reaches 1 per μm at 2.04 eV, and at 2.39 eV all of them do, a spread of 0.35 eV. The first polarisation lies at 7° from c and the last at 40° from a, 67° apart.", "Up to 9 eV, the mean ε₂, smoothed by 0.1 eV, has 9 peaks, of which the lowest in energy and the most prominent are 2.8 at 2.1 eV, 2.9 at 2.7 eV, 3.0 at 3.1 eV and 2.9 at 5.2 eV.", "Light of 589 nm lies above the direct gap, so the index there is the real part of a complex one, which we haven't tested and which can change fast with the wavelength. The mean index doesn't rise from 656 nm to 486, where it is 2.32 and 2.22, so it has no Abbe number.", "The mean indices, the absorption, its onsets and the efficiency are from n and k averaged over the three principal polarisations, whose permittivities are the eigenvalues of the complex tensor. The electronic permittivity is the mean of those eigenvalues in the static limit, and so needn't be the mean index squared. At 589 nm the three polarisations have indices of 2.27, 2.31 and 3.22, and coefficients 4πk/λ of 0.38, 0.21 and 41 per μm. The principal polarisations aren't all linear here, so their indices differ from those of linear ones, which give the birefringence. The onsets that are given for single polarisations are for linear ones, which needn't be these. Where the polarisations differ much, a real film or powder can be far from their mean, depending on its grains' size and orientation.", "Sunlight (AM1.5G) offers 13.8 mA/cm² above the band gap of 2.04 eV, of which a film 500 nm thick on a mirror, with no reflection at its front, absorbs 13.8. With only the radiative loss of a perfect absorber with that gap, a film's efficiency would be 22.0%.", "The remaining notes are on the crystal's structure and ground state.", "Its volume ends 7% smaller than in the measured structure from which it began.", "The crystal's strongest bonds, judged by their lengths, formed layers before its relaxation, and now form a three-dimensional network."]}, "run_times": {"this_property": ["HSE06 single point with band energies (60 atoms, 18 k-points, bands at 7 k-points): 53 s on 32 vCPUs (AMD EPYC).", "r²SCAN+rVV10 single point with independent-particle optics (60 atoms, 3×3×3 k-mesh, 287 bands, k·p interpolation between the k-points): 96 s on 16 vCPUs (Intel Xeon).", "r²SCAN+rVV10 single point with independent-particle optics (60 atoms, 3×3×3 k-mesh, 1 k-point for the optics, 74 empty bands): 43 s on 16 vCPUs (AMD EPYC).", "Together these used 65 vCPU-minutes."]}}